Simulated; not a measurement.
{"formula": "Ba4Ga4SnSe12", "space_group": "P-42_1c", "property": "relaxed structure and ground state", "method": {"name": "revPBE", "program": "dft", "in_general": "The crystal is relaxed with density functional theory in a plane-wave PAW code, using revPBE, a GGA functional, with spin. DFT starts from a learned potential's guess (PET-MAD or PET-OMat) where that lies near the starting structure, and from the starting structure too where the guess goes far. A few collinear magnetic orders are tried wherever a moment survives, and the relaxation keeps the starting symmetry unless such an order lowers it. All this is at 0 K, for perfectly ordered crystals, without zero-point energy, spin–orbit coupling, a Hubbard U or long-range dispersion forces."}, "values": {"volume_Å3_per_atom": 31.49, "density_g_per_cm3": 4.76, "formation_energy_eV_per_atom": -1.155, "band_gap_eV": 1.36, "least_direct_gap_eV": 1.36, "magnetic_order": "none"}, "structure": {"cell": {"a": 14.12, "c": 6.634}, "sites": [["Ba", "8e", 0.0177, 0.3079, 0.4566], ["Ga", "8e", 0.1422, 0.7552, 0.9583], ["Sn", "2a", 0, 0, 0], ["Se", "8e", 0.0154, 0.6415, 0.9585], ["Se", "8e", 0.0951, 0.894, 0.7536], ["Se", "8e", 0.1936, 0.7902, 0.3052]], "relaxed_in": "revPBE", "starting_structure": "a measured one from the Crystallography Open Database", "before_relaxation": {"space_group": "P-42_1c", "cell": {"a": 13.607, "c": 6.509}, "sites": [["Ba", "8e", 0.0213, 0.3015, 0.4539], ["Ga", "8e", 0.1412, 0.7594, 0.9468], ["Sn", "2a", 0, 0, 0], ["Se", "8e", 0.0125, 0.6402, 0.9571], ["Se", "8e", 0.0877, 0.899, 0.7508], ["Se", "8e", 0.1962, 0.793, 0.2931]]}}, "measured": ["Measured at 153 K: a = 13.607 Å and c = 6.509 Å (Yin et al., Dalton Transactions, 2014; COD 7033349). The relaxed volume is 9.8% larger. In the measured cell, the relaxed fractional coordinates put every atom within 0.13 Å of its measured place. One Sn atom's 4 nearest Se in the measured crystal lie at a mean of 2.44 Å, and in the relaxed one the same atoms lie at a mean of 2.59 Å. Either the calculation or the measurement may be at fault, since published coordinates are often much less sure than the cell."], "notes_on_the_results": {"notes": ["Relaxed Ba₄Ga₄SnSe₁₂: space group P-42_1c, 42 atoms in the primitive cell, 31.49 Å³ per atom, 4.76 g/cm³", "Neighbours: Ba has 8 Se at 3.36 to 3.81 Å [1 more Se at 4.44 Å]. Ga has 4 Se (1 at 2.41, 1 at 2.46 and 2 at 2.48 Å) [GaSe₄ tetrahedron, angles 102 to 116°]. Sn has 4 Se at 2.59 Å [SnSe₄ tetrahedron, angles 102 to 113°]. Se1 has 1 Ga at 2.41 Å and 4 Ba (1 at 3.36, 2 at 3.41 and 1 at 3.44 Å). Se2 has 1 Ga at 2.48 Å, 1 Sn at 2.59 Å (Ga–Se–Sn 104°) and 2 Ba at 3.54 and 3.81 Å. Se3 has 2 Ga at 2.46 and 2.48 Å (108° apart) and 2 Ba at 3.44 and 3.53 Å. The shortest Ba–Ga distance is 3.92 Å.", "Formation energy: −1.155 eV per atom, from bcc Ba (space group Im-3m), α-Ga (space group Cmce), grey Sn (space group Fd-3m) and trigonal Se (space group P3_121).", "Magnetism: no moments survive from a start with parallel spins.", "Band gap (revPBE): 1.36 eV, direct, at Γ."]}, "run_times": {"this_calculation": ["The learned potential PET-MAD, first guess at the structure, which DFT may not use (42 atoms): 18 s on 4 vCPUs (AMD EPYC).", "revPBE single point, 2 runs (42 atoms): 83 s (32 k-points) and 97 s (8 k-points, spin-polarised) on 4 vCPUs (AMD EPYC).", "revPBE relaxation (42 atoms, 8 k-points, 7 steps): 31 s on 16 vCPUs (AMD EPYC).", "revPBE single point with band energies (42 atoms, 8 k-points, bands at 46 k-points): 79 s on 16 vCPUs (AMD EPYC).", "revPBE single point with band energies (42 atoms, 8 k-points, bands at 5 k-points): 45 s on 4 vCPUs (AMD EPYC).", "Together these used 46 vCPU-minutes."]}}